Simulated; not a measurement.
{"formula": "VOF3", "space_group": "P4_1", "property": "Bader charges", "method": {"name": "r²SCAN, with Bader's analysis of the density", "program": "our DFT code", "known_error": "In our tests on over 100 crystals, our DFT code's and VASP's mean charges of an element differed by 0.01 e in the median, and by about 0.3 e at most, in perchlorates, where our DFT code's match a calculation with all the electrons."}, "notes": ["Sites are numbered by element in the order of the structure's list, and are given only where an element's atoms differ by 0.05 e or more.", "A Bader charge is not an oxidation state: in a salt it's usually smaller, and in an alloy it also counts how the atoms share the space.", "Our own script averages the atoms' charges, and gives any maximum of the density on a bond between two like atoms of a non-metal or metalloid to those atoms.", "The remaining notes are on the crystal's structure and ground state.", "In our tests on thirteen oxides of pentavalent V, the gap in r²SCAN was from 13% narrower than the measured one to 30% wider, and more often wider."], "structure": {"cell": {"a": 5.234, "c": 8.991}, "sites": [["V", "4a", 0.0569, 0.3912, 0], ["O", "4a", 0.2, 0.5607, 0.4206], ["F", "4a", 0.074, 0.8394, 0.6526], ["F", "4a", 0.0621, 0.6283, 0.1337], ["F", "4a", 0.2738, 0.5553, 0.8803]], "relaxed_in": "r²SCAN", "starting_structure": "a calculated one from the Materials Project"}, "values": {"mean_charges_e": {"V": 2.42, "O": -0.56, "F": -0.62}, "charges_of_unlike_sites_e": {"F1": -0.68, "F2": -0.55, "F3": -0.63}, "mean_basin_volumes_Å3": {"V": 6.6, "O": 14.7, "F": 13.4}}, "ground_state": {"method": "r²SCAN", "program": "our DFT code", "energy_above_hull_meV_per_atom": 11, "magnetic_order": "none"}, "notes_on_the_results": {"notes": ["The remaining notes are on the crystal's structure and ground state.", "The crystal lies 11 meV per atom above another structure of this formula, one from our own calculations in space group P2_1/c."]}, "run_times": {"this_property": ["Our DFT code, r²SCAN single point with Bader charges (20 atoms, 150 k-points): 40 s on 4 vCPUs (Intel Xeon)."]}}